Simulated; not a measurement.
{"formula": "Rb6HCl2F3", "space_group": "C2/m", "property": "electric field gradients and quadrupole couplings", "method": {"name": "r²SCAN+rVV10", "program": "dft", "known_error": "In our tests on 74 crystals, 83 quadrupole couplings of various elements lay typically 10% from the measured ones, and within 25% four times in five, though small ones can be far off."}, "notes": ["The gradients are for atoms at rest. Vzz is the tensor's principal value of largest size. A coupling is the size of eQVzz/h, for the isotope's tabulated quadrupole moment Q (Stone, IAEA, INDC(NDS)-0833, 2021). A site's number counts its element's sites in the structure's order.", "Our tests had no ²H.", "The remaining notes are on the crystal's structure and ground state.", "The gap in r²SCAN+rVV10 is typically 20 to 30% too narrow, by our tests."], "caution": "Some of these results are doubtful; see the notes after them.", "structure": {"cell": {"a": 18.465, "b": 4.204, "c": 8.49, "beta": 103.86}, "sites": [["Rb", "4i", 0.1557, 0, 0.6085], ["Rb", "4i", 0.1708, 0, 0.0576], ["Rb", "4i", 0.4917, 0, 0.2545], ["H", "2a", 0, 0, 0], ["Cl", "4i", 0.3326, 0, 0.6656], ["F", "2c", 0, 0, 0.5], ["F", "4i", 0.3336, 0, 0.1627]], "relaxed_in": "r²SCAN+rVV10", "starting_structure": "a calculated one from the Alexandria database"}, "values": {"sites": {"Rb1": {"Vzz_1e21_V_per_m2": -0.82, "asymmetry": 0.93, "isotope": "87Rb", "quadrupole_coupling_size_MHz": 2.65, "highest_NQR_line_MHz": 1.5}, "Rb2": {"Vzz_1e21_V_per_m2": 2.28, "asymmetry": 0.35, "isotope": "87Rb", "quadrupole_coupling_size_MHz": 7.35, "highest_NQR_line_MHz": 3.75}, "Rb3": {"Vzz_1e21_V_per_m2": -1.76, "asymmetry": 0.25, "isotope": "87Rb", "quadrupole_coupling_size_MHz": 5.67, "highest_NQR_line_MHz": 2.87}, "H": {"Vzz_1e21_V_per_m2": 0.023, "asymmetry": 0.76, "isotope": "2H", "quadrupole_coupling_size_MHz": 0.0016, "highest_NQR_line_MHz": 0.0015}, "Cl": {"Vzz_1e21_V_per_m2": 1.07, "asymmetry": 0.22, "Vzz_axis": "at 54° to its shortest bond (to Rb)", "isotope": "35Cl", "quadrupole_coupling_size_MHz": 2.12, "highest_NQR_line_MHz": 1.07}, "F1": {"Vzz_1e21_V_per_m2": -0.78, "asymmetry": 0.22}, "F2": {"Vzz_1e21_V_per_m2": 0.38, "asymmetry": 0.88}}}, "ground_state": {"method": "r²SCAN+rVV10", "program": "dft", "energy_above_hull_meV_per_atom": 33, "magnetic_order": "none"}, "notes_on_the_results": {"notes": ["By Löwdin's projections, Cl's p orbital along the axis of Vzz holds 1.93 electrons, and the two across it 1.94 each on average. These counts move charge from anions to cations, so they compare only between sites with like neighbours, and to about 0.03 electron. In our tests an imbalance of under 0.2 electron followed the gradient poorly.", "Where the asymmetry is near 1, Vzz's sign and axis say little."]}, "run_times": {"this_property": ["r²SCAN+rVV10 single point with electric field gradients (12 atoms, 135 k-points): 6 s on 16 vCPUs (Intel Xeon).", "r²SCAN+rVV10 single point (12 atoms, 135 k-points): 11 s on 16 vCPUs (Intel Xeon).", "Together these used 4.5 vCPU-minutes."]}}